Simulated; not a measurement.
{"material": "amorphous Y₈₆La₈Al₆ oxide", "nominal_atomic_percent": {"Al": 2.4, "La": 3.2, "O": 60.0, "Y": 34.4}, "how_its_cells_were_made": "The learned potential PET-MAD-S 1.6 cooled 6 melts of about 100 atoms (starting temperature 3600 to 4100 K) at 79 to 760 K/ps, with its pressure corrected to DFT's, to 45% of their starting temperature, and then to 300 K in a few ps. VASP, in r²SCAN+rVV10 without spin, then relaxed each glass's atoms and volume at 0 K. Springs kept the hot anions from pairing. So fast a quench leaves more disorder than a real glass has, and the composition may really crystallise or unmix.", "remarks": ["Some of these results are doubtful; see the notes after them."], "cell": "Number 3 of 5. One cell's values scatter about the glass's.", "atoms_in_the_cell": {"Al": 2, "La": 4, "O": 60, "Y": 34}, "structure": {"method": "A learned potential's quench, last relaxed in r²SCAN+rVV10 by our DFT code.", "cubic_cell_side_angstrom": 11.368, "positions_angstrom": {"Al": [[11.37, 5.25, 1.71], [9.42, 4.2, 4.14]], "La": [[5.45, 9.82, 2.42], [4.91, 4.76, 2.35], [6.17, 3.99, 9.44], [0.21, 8.17, 0.1]], "O": [[3.16, 10.52, 7.24], [6.46, 2.94, 0.48], [9.81, 5.01, 2.49], [11.36, 4.98, 11.37], [3.19, 5.83, 1.09], [1.73, 4.9, 6.73], [7.11, 5.16, 7.48], [8.27, 4.97, 10.69], [1.01, 1.72, 0.16], [2.17, 1.5, 7.92], [2.46, 8.84, 0.92], [7.02, 5.87, 1.94], [8.48, 10.47, 10.52], [2.54, 2.6, 5.16], [9.55, 2.41, 0.37], [1.31, 0.79, 2.88], [0.29, 6.93, 2.12], [4.46, 8.53, 9.15], [5.62, 2.61, 3.75], [3.92, 2.77, 10.0], [1.61, 8.99, 4.14], [8.83, 2.79, 3.06], [0.05, 0.03, 5.68], [10.23, 8.66, 4.28], [1.56, 4.17, 9.38], [4.43, 5.25, 7.7], [10.48, 5.79, 4.91], [10.24, 5.1, 8.21], [4.64, 7.79, 3.22], [5.61, 6.15, 10.24], [1.95, 7.62, 7.09], [5.32, 2.36, 7.47], [7.85, 2.03, 5.82], [11.13, 10.23, 1.35], [7.13, 0.15, 1.59], [10.58, 3.1, 4.97], [9.3, 11.21, 3.46], [1.83, 7.35, 9.96], [0.19, 9.96, 9.39], [10.46, 7.79, 7.36], [7.63, 8.11, 9.17], [7.68, 8.6, 3.12], [5.9, 0.57, 10.1], [3.75, 11.27, 4.62], [5.85, 8.64, 0.35], [5.05, 7.78, 6.12], [5.03, 5.26, 4.68], [9.27, 7.92, 0.86], [10.61, 1.91, 8.46], [3.6, 3.01, 1.59], [0.88, 3.87, 2.38], [2.0, 6.17, 4.37], [7.96, 2.4, 9.17], [3.97, 0.16, 1.72], [7.95, 5.03, 4.77], [6.54, 10.68, 4.62], [7.74, 7.78, 5.97], [8.84, 10.89, 7.09], [5.84, 10.69, 7.77], [2.76, 11.13, 10.18]], "Y": [[7.44, 6.94, 11.27], [2.1, 3.85, 0.08], [2.48, 7.54, 2.76], [6.41, 6.99, 4.37], [2.3, 9.11, 8.65], [5.94, 7.01, 8.02], [0.44, 7.6, 5.44], [10.05, 1.51, 6.41], [0.08, 10.45, 3.67], [4.11, 0.65, 8.66], [3.56, 1.68, 3.42], [3.0, 3.54, 7.9], [9.42, 7.12, 2.99], [3.91, 7.4, 11.01], [4.76, 1.65, 0.32], [7.15, 1.03, 7.63], [0.82, 6.0, 8.42], [2.1, 0.55, 5.93], [6.24, 3.77, 5.78], [7.42, 1.24, 3.66], [8.44, 9.69, 5.12], [9.98, 3.71, 9.78], [0.78, 0.83, 9.49], [9.02, 6.07, 6.7], [9.52, 9.4, 8.56], [11.02, 2.06, 2.02], [1.08, 4.2, 4.77], [3.45, 6.29, 6.02], [7.9, 1.17, 11.0], [8.84, 10.03, 1.51], [8.17, 4.03, 1.3], [4.86, 9.95, 5.96], [6.27, 9.75, 9.86], [1.99, 11.05, 0.95]]}}, "density": {"method": "The volume that VASP's r²SCAN+rVV10 gave after the learned potential's quench.", "known_error": "It was 4% from the measured density (root mean square) in 45 oxide glasses and dense films.", "g_per_cm3": 5.19}, "thermal_conductivity": {"method": "Calculated by the harmonic theory of Allen and Feldman, in r²SCAN+rVV10 without spin, by our plane-wave PAW DFT code. That relaxed the cell's atoms again at its volume, to 0.003 eV/Å, and found its force constants by perturbation theory, at 500 eV and Γ. They were interpolated to 4×4×4 wavevectors, with the long-ranged forces of the Born charges. A mode's diffusivity sums its couplings to the others by the heat flux, and we gave that sum's delta function a Gaussian's standard deviation of 0.98 meV, which is four spacings of the lower half of the modes. The modes have Bose–Einstein statistics, and the structure is frozen at every temperature. Anharmonicity, the long free paths of sound waves, any electrons' heat and a film's interfaces are left out.", "known_error": "It usually reads low, and it failed its check on films. For about 55 bulk oxide glasses at room temperature, it gave a median 0.8 of the measured value, and 0.65 to 1.1 for eight in ten. About a quarter of those were measured as diffusivities, which we multiplied by our own heat capacities. For 19 oxide and nitride films the median was 0.8 too, but that range was 0.5 to 1.6, and it predicted the changes between one laboratory's films no better than assuming none. In–Zn and In–Ga–Zn oxides read 0.45 to 0.75, and no oxide of Hf or Zr could be checked. Other temperatures are nearly unchecked, and the cold values can be much lower still, as Si₃N₄'s was at 100 K.", "at_300_k_w_per_m_k": 0.892, "along_x_y_and_z_at_300_k_w_per_m_k": [0.938, 0.896, 0.842], "by_temperature_w_per_m_k": {"100 K": 0.496, "150 K": 0.669, "200 K": 0.778, "250 K": 0.847, "300 K": 0.892, "400 K": 0.944, "500 K": 0.972, "600 K": 0.987}}, "dielectric_response": {"method": "Perturbation theory in r²SCAN+rVV10 by our DFT code, on a shifted 2×2×2 mesh, with the ions' part from the harmonic modes at Γ. One soft mode can dominate that part in a cell.", "known_error": "These weren't themselves checked against measurements. In 356 oxide cells both constants were a median 2% above those of a method in VASP, whose static constant erred by about 25% against measured oxides. That one was 1.6 to 1.8 times too high for five of nine films with much La or Zr, and only 0.4 to 0.6 of the four highest measured constants, those of Nb₂O₅, SrTa₂O₆, LaLuO₃ and a bismuth borate.", "electronic_dielectric_constant": 3.93, "static_dielectric_constant": 18.8, "mean_born_charges_e": {"Al": 2.74, "La": 4.01, "O": -2.45, "Y": 3.69}}, "notes_on_the_results": {"remarks": ["2 of the 6 melts showed Bragg peaks at first, and ended amorphous only when cooled again, faster.", "1 of the 6 melts ended with crystallites or stacked layers, and is left out."]}, "run_times": ["r²SCAN+rVV10 relaxation, perturbation theory with a field and Allen–Feldman sums in our DFT code (100 atoms): 659 s on 16 vCPUs (AMD EPYC)."]}